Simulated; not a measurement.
{"formula": "C16H10CuN12", "space_group": "P-1", "property": "relaxed structure and formation energy", "method": {"name": "r²SCAN+rVV10", "program": "dft", "known_error": "On molecular and organic crystals with hydrogen in our tests, none with a Hubbard U, it put 14 formation energies 0.1 eV per atom below their measured enthalpies, and made volumes 5% too small, on average. Its competing phases and elements may have used any of our builds. Put on one zero, their energies agreed within 0.13 meV per atom in nine of ten, but about one magnetic run in fifty ended in another state."}, "notes": ["The hull is built from a list of measured and predicted phases of these elements, in the same method. Most of those were relaxed by a learned potential and then loosely by DFT, which in a few left the potential's cell as it was.", "In our tests the cohesive energies of 22 transition metals missed by 0.4 eV per atom on average, and a compound carries its elements' errors in proportion.", "The formation energy leaves out zero-point energy, which matters with so much hydrogen, and in our tests those of compounds rich in N–H bonds lay 0.06 to 0.19 eV per atom below their measured enthalpies.", "An organic compound can lie far above the hull and still keep, since its bonds change only over high barriers.", "The groups are judged by their atoms' distances, and leave out bonds to metals.", "A label such as C1 counts that element's sites, in the structure's order.", "The formation energy is relative to fcc Cu, graphite, N₂ molecules and H₂ molecules.", "Our list of phases has no other structure of this formula, so none was compared.", "Without a U, the gap in r²SCAN+rVV10 of a compound with moments on an open d shell can be several times too narrow.", "r²SCAN+rVV10 can choose the wrong magnetic order, or give one to a crystal that really has none."], "caution": "Some of these results are doubtful; see the notes after them.", "structure": {"cell": {"a": 7.609, "b": 8.148, "c": 13.977, "alpha": 95.76, "beta": 99.96, "gamma": 104.87}, "sites": [["Cu", "2i", 0.2727, 0.2409, 0.1052], ["C", "2i", -0.0086, 0.553, 0.8927], ["C", "2i", 0.0764, 0.0577, 0.7188], ["C", "2i", 0.1533, 0.0722, 0.8874], ["C", "2i", 0.167, 0.736, 0.5496], ["C", "2i", 0.1874, 0.6419, 0.4662], ["C", "2i", 0.2091, 0.6834, 0.6405], ["C", "2i", 0.2515, 0.4977, 0.4775], ["C", "2i", 0.2712, 0.391, 0.3926], ["C", "2i", 0.2712, 0.5377, 0.644], ["C", "2i", 0.3238, 0.1848, 0.3011], ["C", "2i", 0.2886, 0.5626, 0.8851], ["C", "2i", 0.3642, 0.0358, 0.2553], ["C", "2i", 0.3754, 0.9017, 0.1036], ["C", "2i", 0.4272, 0.9145, 0.3036], ["C", "2i", 0.4374, 0.7743, 0.146], ["C", "2i", 0.4656, 0.7826, 0.2474], ["N", "2i", 0.0451, 0.0963, 0.6403], ["N", "2i", 0.1291, 0.4064, 0.0781], ["N", "2i", 0.1052, 0.9925, 0.7989], ["N", "2i", 0.1113, 0.4939, 0.8574], ["N", "2i", 0.1993, 0.1247, 0.9713], ["N", "2i", 0.2595, 0.4311, 0.3027], ["N", "2i", 0.2911, 0.3025, 0.247], ["N", "2i", 0.3097, 0.2351, 0.3938], ["N", "2i", 0.2945, 0.447, 0.5648], ["N", "2i", 0.3187, 0.1368, 0.47], ["N", "2i", 0.3407, 0.0304, 0.1567], ["N", "2i", 0.4507, 0.6141, 0.9016], ["H", "2i", 0.1137, 0.8466, 0.544], ["H", "2i", 0.1501, 0.6754, 0.3938], ["H", "2i", 0.1993, 0.0364, 0.4506], ["H", "2i", 0.1918, 0.7521, 0.7072], ["H", "2i", 0.3038, 0.4913, 0.7129], ["H", "2i", 0.3093, 0.215, 0.5302], ["H", "2i", 0.3531, 0.9022, 0.0249], ["H", "2i", 0.4474, 0.9257, 0.3828], ["H", "2i", 0.463, 0.6719, 0.0997], ["H", "2i", 0.5157, 0.6868, 0.2831]], "relaxed_in": "r²SCAN+rVV10", "before_relaxation": {"source": "a measured one from the Crystallography Open Database", "space_group": "P-1", "cell": {"a": 7.595, "b": 8.428, "c": 14.111, "alpha": 96.67, "beta": 101.02, "gamma": 102.96}, "sites": [["Cu", "2i", 0.2503, 0.227, 0.1018], ["C", "2i", 0.0309, 0.5709, 0.8978], ["C", "2i", 0.0993, 0.0588, 0.7164], ["C", "2i", 0.1667, 0.0704, 0.8835], ["C", "2i", 0.1767, 0.7294, 0.5467], ["C", "2i", 0.1868, 0.6302, 0.4634], ["C", "2i", 0.2263, 0.6835, 0.6371], ["C", "2i", 0.2492, 0.4897, 0.4752], ["C", "2i", 0.2618, 0.3802, 0.3896], ["C", "2i", 0.285, 0.541, 0.6409], ["C", "2i", 0.3072, 0.1757, 0.2976], ["C", "2i", 0.3221, 0.5697, 0.8876], ["C", "2i", 0.343, 0.0252, 0.2508], ["C", "2i", 0.3493, 0.8913, 0.1004], ["C", "2i", 0.3977, 0.9046, 0.2981], ["C", "2i", 0.4019, 0.7639, 0.1421], ["C", "2i", 0.4277, 0.771, 0.2419], ["N", "2i", 0.0623, 0.0958, 0.6408], ["N", "2i", 0.0809, 0.3718, 0.0771], ["N", "2i", 0.1398, 0.9937, 0.7955], ["N", "2i", 0.1463, 0.4954, 0.8679], ["N", "2i", 0.1942, 0.1209, 0.9658], ["N", "2i", 0.2463, 0.4178, 0.3009], ["N", "2i", 0.2736, 0.2875, 0.2438], ["N", "2i", 0.2979, 0.2274, 0.3901], ["N", "2i", 0.3001, 0.4446, 0.5623], ["N", "2i", 0.314, 0.1338, 0.4674], ["N", "2i", 0.32, 0.0212, 0.1531], ["N", "2i", 0.4798, 0.6241, 0.8991], ["H", "2i", 0.1362, 0.8275, 0.5418], ["H", "2i", 0.1522, 0.6576, 0.4002], ["H", "2i", 0.2058, 0.0592, 0.458], ["H", "2i", 0.2199, 0.749, 0.6953], ["H", "2i", 0.3168, 0.5093, 0.703], ["H", "2i", 0.3217, 0.2051, 0.5224], ["H", "2i", 0.3332, 0.8863, 0.0316], ["H", "2i", 0.4144, 0.9125, 0.3671], ["H", "2i", 0.4201, 0.6726, 0.1024], ["H", "2i", 0.4657, 0.6853, 0.272]]}}, "values": {"formation_energy_eV_per_atom": 0.151, "energy_above_hull_meV_per_atom": 301, "cohesive_energy_eV_per_atom": 5.19, "band_gap_eV": 1.68, "gap_is_direct": false, "least_direct_gap_eV": 1.72, "density_g_per_cm3": 1.77, "volume_Å3_per_atom": 10.45, "magnetic_order": "ferromagnetic", "kind_of_order_is_decided_in_this_method": false, "net_moment_μB_per_formula_unit": 1.0, "covalent_groups_of_non_metals_per_formula_unit": {"C2N3": 2, "C12H10N6": 1}, "dimensions_of_bonding": 1, "is_polar": false, "nearest_neighbours_Å": {"N–H": 1.03, "C–H": 1.08, "C–N": 1.17, "Cu–N": 1.93}, "neighbours": {"Cu": "5 N at 1.93 to 2.16 Å [CuN₅ square pyramid]", "C1, C2, C3 and C11": "2 N at 1.17 to 1.29 Å (171 to 174° apart)", "C4, C5, C6, C14, C15 and C16": "1 H at 1.08 Å and 2 C at 1.39 to 1.40 Å (C–C–C 118 to 120°)", "C7 and C12": "1 N at 1.34 to 1.35 Å and 2 C at 1.39 to 1.45 Å", "C8 and C10": "2 N at 1.32 to 1.38 Å and 1 C at 1.44 to 1.45 Å", "C9 and C13": "1 H at 1.08 Å, 1 N at 1.33 Å and 1 C at 1.39 Å (N–C–C 122 to 123°)", "N1": "1 C at 1.17 Å", "N2, N5 and N12": "1 C at 1.17 Å and 1 Cu at 1.93 to 2.16 Å (C–N–Cu 137 to 172°)", "N3, N4 and N9": "2 C at 1.28 to 1.34 Å (118 to 127° apart)", "N6": "1 C at 1.32 Å and 1 N at 1.34 Å (C–N–N 107°)", "N7": "1 C at 1.33 Å, 1 N at 1.34 Å (C–N–N 110°) and 1 Cu at 1.97 Å", "N8": "2 C at 1.35 and 1.38 Å and 1 N at 1.40 Å", "N10": "2 H at 1.03 Å (109° apart) and 1 N at 1.40 Å", "N11": "2 C at 1.33 and 1.35 Å (119° apart) and 1 Cu at 2.07 Å", "H1, H2, H4, H5, H7, H8, H9 and H10": "1 C at 1.08 Å", "H3": "1 N at 1.03 Å, facing 1 N at 2.03 Å (N–H···N 153°)", "H6": "1 N at 1.03 Å, facing 1 N at 1.94 Å (N–H···N 139°)"}, "lowest_mixture_of_other_formulas": [{"formula": "C3H6N6", "space_group": "P2_1/c", "share_of_atoms": 0.641, "formation_energy_eV_per_atom": -0.23}, {"formula": "C", "share_of_atoms": 0.282}, {"formula": "N2", "space_group": "P4_2/mnm", "share_of_atoms": 0.051, "formation_energy_eV_per_atom": -0.047, "structure_is_from": "the Materials Project"}, {"formula": "Cu", "share_of_atoms": 0.026}], "energy_above_that_mixture_meV_per_atom": 301}, "measured": ["Measured at 150 K: a = 7.595 Å, b = 8.428 Å, c = 14.111 Å, α = 96.67°, β = 101.02° and γ = 102.96° (Setifi et al., Acta Crystallographica C, 2014; COD 2019463). The relaxed volume is 4.3% smaller. In the measured cell, the relaxed fractional coordinates put the farthest atom 0.41 Å from its measured place."], "notes_on_the_results": {"notes": ["DFT reaches this structure both by itself and after a learned potential has taken the relaxation's first steps. No distortion of lower symmetry was looked for, except any that an order of spins or orbitals brings, so the crystal may be unstable against one.", "The lowest orders that were compared lie within 1 meV per magnetic atom of each other, so in this method the crystal would order only below about 10 K, if at all, unless other pairs of spins couple more strongly.", "The strongest bonds, judged by their lengths, form chains, and the shortest contact between those is N–H at 2.03 Å. Between atoms other than H it is N–N at 2.98 Å.", "The magnetic order is undecided, since the lowest states are too close to rank with confidence.", "The band gap runs from the top of the valence bands at a point near k = (0.12, −0.43, 0.2) in the majority spin to the bottom of the conduction bands at a point near k = (0.42, 0.19, −0.24) in the other. The least direct gap within one spin lies at a point near k = (0.1, 0.12, 0.25). Here k is in the reciprocal axes of the conventional cell."]}, "run_times": {"relaxation_and_ground_state": ["The learned potential PET-MAD, first guess at the structure, which DFT may not use (78 atoms): 47 s on 4 vCPUs (Intel Xeon).", "r²SCAN+rVV10 single point, 25 runs: from 10 s (78 atoms, 12 k-points, light settings) to 29 s (156 atoms, 6 k-points, spin-polarised, light settings) on 16 vCPUs (AMD EPYC), summing to 8.8 min.", "r²SCAN+rVV10 relaxation, 5 runs (78 atoms, spin-polarised): from 37 s (18 k-points, 2 steps) to 2.1 min (64 k-points, 2 steps) on 16 vCPUs (AMD EPYC), summing to 7.0 min.", "r²SCAN+rVV10 single point with band energies, 2 runs (78 atoms, 64 k-points, spin-polarised): 1.9 min (bands at 66 k-points) and 2.1 min (bands at 91 k-points) on 16 vCPUs (AMD EPYC).", "Together these used 5.3 vCPU-hours."]}}